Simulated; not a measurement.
{"formula": "MgPd", "space_group": "P4/mmm", "property": "plasma frequency and Fermi velocity", "method": {"name": "r²SCAN", "program": "The DFT code and BoltzTraP2 26.3.1", "known_error": "In our tests on 28 metals, its plasma frequencies missed the measured ones by 13% in the median and were mostly too high, most of all in the magnets Fe and FeSn, at 1.7 and 2.6 times the measured."}, "notes": ["BoltzTraP2 interpolated the bands from 1331 irreducible k-points. The sums over the Fermi surface are at 300 K, without spin–orbit coupling. The plasma frequency is Drude's, unscreened. All electrons are taken to have one mean free path λ, which isn't calculated. Correlations that make electrons heavier are left out."], "caution": "The crystal's structure or ground state is in some doubt; see the notes after the results.", "structure": {"cell": {"a": 3.204, "c": 3.056}, "sites": [["Mg", "1a", 0, 0, 0], ["Pd", "1d", 0.5, 0.5, 0.5]], "relaxed_in": "r²SCAN", "starting_structure": "a calculated one from the Open Quantum Materials Database"}, "values": {"plasma_frequency_eV": 7.54, "rms_fermi_velocity_1e5_m_per_s": 10.2, "resistivity_times_mean_free_path_1e-16_ohm_m2": 9.44, "lowest_plasma_frequency_eV": 6.2, "highest_plasma_frequency_eV": 8.13, "resistivity_times_mean_free_path_along_best_axis_1e-16_ohm_m2": 8.16, "resistivity_times_mean_free_path_along_worst_axis_1e-16_ohm_m2": 13.8}, "ground_state": {"method": "r²SCAN", "program": "dft", "energy_above_hull_meV_per_atom": 0, "magnetic_order": "none"}, "notes_on_the_results": {"notes": ["The plasma frequency is 8.13 eV in the ab plane and 6.20 along c, with a root mean square of 7.54. On their own k-mesh, these sums have 0.33 states per eV and atom at the Fermi level.", "The resistivity times λ is 8.16 × 10⁻¹⁶ Ω m² in the ab plane and 13.8 along c, with a harmonic mean of 9.44.", "The remaining notes are on the crystal's structure and ground state.", "The crystal's relaxation moved far from the starting structure."]}, "run_times": {"this_property": ["r²SCAN single point with band energies, 5 runs (2 atoms, 1,296 k-points): from 4 s (bands at 216 k-points) to 9 s (bands at 1,331 k-points) on 4 vCPUs (AMD EPYC), summing to 31 s.", "BoltzTraP2, band interpolation and Boltzmann transport, 3 runs (2 atoms, 2 bands): from 7 s (216 irreducible k-points) to 16 s (1,331 irreducible k-points) on 4 vCPUs (Intel Xeon), summing to 30 s.", "Together these used 4.1 vCPU-minutes."]}}